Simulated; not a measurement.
{"formula": "Cu2HfTe3", "space_group": "C2/m", "property": "vacancy", "of": {"defect": "Te vacancy", "site": ["Te", "4i", 0.4152, 0, 0.6389], "ends_as": "Cu on Te's site beside a vacancy of Cu", "charge": 0}, "method": {"name": "r²SCAN supercell, relaxed in a fixed cell", "program": "dft", "known_error": "In 25 pure metals the vacancy's energy was 0.3 eV from the measured one on average and up to 1.1 eV off, and five vacancies other than O's in compounds with a gap were 0.2 to 1.1 eV too low; no alloy or metallic compound was checked, and of magnetic compounds only two oxides, whose O vacancies were 0.3 and 0.9 eV too high."}, "notes": ["It is in a supercell of 72 atoms that repeats every 12.2 Å.", "In the compound the chemical potential of Te is at most its element's, and wherever it is lower, the vacancy costs less by as much.", "Only the neutral defect was calculated, though in a crystal with a gap a charged one may cost less.", "An element's sites are numbered in the order in which the structure lists them.", "The values leave out spin–orbit coupling.", "The remaining notes are on the crystal's structure and ground state.", "The ground state's two gaps alone don't show whether spin–orbit coupling has inverted the bands.", "r²SCAN puts Cu's and Ag's filled d levels too high, so such a compound's gap is typically 0.6 to 1.1 eV too narrow, and can close."], "structure": {"cell": {"a": 20.421, "b": 4.079, "c": 7.314, "beta": 98.89}, "sites": [["Cu", "4i", 0.0487, 0, 0.1492], ["Cu", "4i", 0.2859, 0, 0.5752], ["Hf", "4i", 0.3535, 0, 0.9469], ["Te", "4i", 0.0807, 0, 0.8226], ["Te", "4i", 0.2496, 0, 0.2176], ["Te", "4i", 0.4152, 0, 0.6389]], "relaxed_in": "r²SCAN", "starting_structure": "a measured one from the Crystallography Open Database"}, "values": {"formation_energy_with_its_atom_put_in_its_element_eV": 2.85, "element_as": "trigonal Te (space group P3_121)", "change_of_net_moment_muB": 0.0}, "ground_state": {"method": "r²SCAN", "program": "dft", "energy_above_hull_meV_per_atom": 0, "magnetic_order": "none"}, "notes_on_the_results": {"notes": ["Of the sites that DFT relaxed, the cheapest is Te3. With no atom moved, it would take 3.95 eV in a run without spin, and perhaps far less with spin.", "Relaxing moves the nearest atoms: 3 Cu by between 2.16 Å inwards and 0.07 Å outwards; 1 Hf by 0.01 Å outwards. That counts only the distance from the site, and the whole move is up to 2.91 Å. One Cu atom moves into the empty site and leaves its own, so the defect is an antisite beside a vacancy of Cu. The distances that shorten by 0.4 Å or more, to under 3.6 Å, are 2 Cu–Cu from 4.19 to 2.42 Å.", "The crystal's gap in r²SCAN is 0.21 eV, and the vacancy leaves no level deep in it, and no free electrons or holes. Its filled levels lie in the valence band or near it, so any electrons that it frees lie that low, which doesn't rule out a deep donor.", "A learned potential (PET-OMat) gave DFT its first guesses. It also pushed the atoms around this vacancy to look for other minima, and the lowest that it reached in that way led DFT to the form that counts. Such a search can miss a still lower one. From the undistorted crystal, DFT reached the same energy. Also relaxed: Te2 from a pushed guess, 0.28 eV higher (its largest move is Cu's 2.67 Å and its shortest new contact is Cu–Hf at 2.86 Å); Te1, 0.42 eV higher (its largest move is Cu's 0.42 Å); Te3 from its first guess, 0.57 eV higher (its largest move is Cu's 0.57 Å, its shortest new contact is Cu–Cu at 3.60 Å and its highest filled level lies about 0.2 eV above the valence band); Te2 from its first guess, 0.61 eV higher."]}, "run_times": {"this_property": ["The learned potential PET-OMat, relaxations of a supercell with a vacancy (71 atoms, 3 defect positions): 1.9 min on 16 vCPUs (AMD EPYC).", "r²SCAN relaxation in a fixed cell, 10 runs (9 k-points): from 71 s (72 atoms, 4 steps) to 3.8 min (71 atoms, 16 steps) on 16 vCPUs (AMD EPYC), summing to 21 min.", "r²SCAN single point, 21 runs: from 13 s (12 atoms, 162 k-points) to 2.6 min (71 atoms, 3×3×3 k-mesh) on 16 vCPUs (AMD EPYC), summing to 37 min.", "r²SCAN single point (12 atoms, 54 k-points): 32 s on 4 vCPUs (AMD EPYC).", "Together these used 16 vCPU-hours.", "Its runs, timed or not, include those on the perfect crystal, but not any shared ones behind its element's energy."]}}